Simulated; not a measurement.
{"formula": "La3Pt2CuIn3", "space_group": "P-62m", "property": "phonon-limited electrical resistivity", "method": {"name": "Harmonic phonons and their coupling to the electrons by linear response in PBEsol, with spin–orbit coupling, and then the Boltzmann equation, whose result our own script scales to the converged plasma energy", "program": "dft", "known_error": "In our tests on 16 heavy metals it gave 0.6 to 1.3 times the measured resistivities, and typically 0.85 times."}, "notes": ["The mesh of phonons stands for a supercell 12 Å wide. The electrons' smearing of 0.4 eV, with which the phonons were calculated, can hide a weak charge-density wave. For the sums over the Fermi surface, the phonons and their coupling were interpolated onto a much denser mesh.", "The resistivity that is given without an axis is the inverse of the conductivity's mean over directions, the mean free path is a mean too, and the plasma energy a root mean square.", "In our tests on 19 superconductors, which were without spin–orbit coupling, λ in PBEsol missed the value inferred from experiment by a factor of 1.4 on average.", "It's in PBEsol since we don't run r²SCAN's linear response with spin–orbit coupling."], "caution": "Some of these results are doubtful; see the notes after them.", "structure": {"cell": {"a": 7.811, "c": 4.057}, "sites": [["La", "3f", 0.4192, 0, 0], ["Pt", "2d", "1/3", "2/3", 0.5], ["Cu", "1a", 0, 0, 0], ["In", "3g", 0.7595, 0, 0.5]], "relaxed_in": "r²SCAN", "starting_structure": "a calculated one from the Open Quantum Materials Database"}, "values": {"resistivity_300K_microohm_cm": 42, "resistivity_by_axis_300K_microohm_cm": {"a": 85, "c": 21}, "resistivity_rise_300K_percent_per_K": 0.34, "resistivity_77K_microohm_cm": 8.7, "resistivity_of_8nm_wire_along_best_of_three_axes_300K_microohm_cm": 28, "current_weighted_mean_free_path_300K_nm": 5.6, "drude_lifetime_300K_fs": 11, "electronic_thermal_conductivity_by_wiedemann_franz_300K_W_per_m_K": 17, "plasma_energy_eV": 3.3, "plasma_energy_by_axis_eV": {"a": 2.3, "c": 4.7}, "root_mean_square_fermi_speed_1e6_m_per_s": 0.42, "states_of_both_spins_at_fermi_level_per_eV_per_atom": 0.54, "electron_phonon_coupling_lambda": 0.36, "transport_electron_phonon_coupling": 0.38, "phonon_energy_below_which_half_of_the_transport_coupling_lies_meV": 10, "phonon_energy_below_which_half_of_the_resistivity_at_77K_lies_meV": 10}, "ground_state": {"method": "r²SCAN", "program": "dft", "energy_above_hull_meV_per_atom": 0, "magnetic_order": "none"}, "notes_on_the_results": {"notes": ["The values aren't for the structure given, but for the one to which it relaxes again in PBEsol without spin–orbit coupling, where its volume is 3.7% smaller and its cell's proportions change by 3%.", "In μΩ cm, the resistivity is 1207 times the transport coupling, λ_tr, over the square of the plasma energy in eV, times 0.98 for how fully 300 K excites the phonons, and times 1.01 for the rest: the current favours the states that scatter least, and the bands change within kT of the Fermi level. The rise with temperature and the value at 77 K are by Ziman's formula, which at 77 K lay 10 to 80% above the full Boltzmann equation in our tests.", "The wire is a square one along c, the best of three directions at right angles, whose walls scatter every electron diffusely. Wires in other directions may differ: in our two tests on cubic metals, they gave up to 7% more in NiAl, and about twice as much in ReO₃.", "The mean free path isn't scaled to the converged plasma energy, and its convergence with the mesh for the Fermi surface wasn't checked. With an eighth of the points on the mesh for the Fermi surface, the resistivity comes out within 1%, and the wire's differs by 1%. The full mesh's density of states is within 3% of the converged one. The phonons' own mesh wasn't refined. At q = (0, 0, 0.5) and q = (0.5, 0, 0.5) in the reciprocal axes of the cell that is given, where a distortion would double the primitive cell, the phonons are merely interpolated, so an instability there could be missed."]}, "run_times": {"this_property": ["PBEsol single point, 2 runs (9 atoms): 10 s (54 k-points) and 40 s (588 k-points) on 4 vCPUs (Intel Xeon).", "PBEsol relaxation (9 atoms, 225 k-points, 5 steps): 32 s on 4 vCPUs (Intel Xeon).", "PBEsol+SOC DFPT electron–phonon coupling with its ground state, Boltzmann resistivity and Eliashberg equations (9 atoms, 324 k-points, 12-point q-mesh, 6,144-point fine k- and q-mesh): 41 min on 60 vCPUs (Intel Xeon).", "Together these used 41 vCPU-hours."]}}